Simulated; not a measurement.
{"formula": "MgSnAsP", "space_group": "I2_12_12_1", "property": "point defect", "of": {"defect": "Mg vacancy"}, "method": {"name": "HSE06 supercell at one k-point, with the atoms held where r²SCAN+rVV10 left them after a search in PBEsol, and corrected for its size", "program": "VASP 6.6.1, with our DFT code for the band gap and the permittivities, and pydefect 0.10.1 for the correction", "known_error": "This sort of defect wasn't checked systematically, but donors' levels deeper than 0.1 eV were 0.3 eV from measured ones on average, and anion vacancies' 0.5 eV."}, "notes": ["Charges from +4 to −2 were calculated, in a supercell of 48 atoms whose images lie 11.1 Å apart. There, at one mean-value k-point, away from Γ, VASP relaxed 39 defect structures with PBEsol, and then, with r²SCAN+rVV10, the best at each charge that the defect held. A relaxation stops, often at its first step in the second functional, once it is predicted to gain under 4 meV more in the first or 8 meV in the second, and that gain is counted. One that runs out of steps may have up to 50 meV left. The size correction (after Kumagai and Oba) uses a static permittivity of 10.9 to 11.8 by axis.", "At a charge of 0 or above, the vacancy's holes can bond the anions around it in many ways. So further starting structures brought those anions together, or moved one towards the empty site. The most promising new structures, if any, were also relaxed in r²SCAN+rVV10, and count where it finds them clearly lower. A still lower one isn't ruled out.", "The remaining notes are on the crystal's structure and ground state.", "The gap in r²SCAN+rVV10 is typically 20 to 30% too narrow, by our tests."], "caution": "Some of these results are doubtful; see the notes after them.", "values": {"host_band_gap_eV": 1.71, "stable_charges": [2, 1, 0, -2], "transition_levels": [{"charges": "+2/+1", "above_valence_band_eV": 0.46, "below_conduction_band_eV": 1.25}, {"charges": "+1/0", "above_valence_band_eV": 0.67, "below_conduction_band_eV": 1.05}, {"charges": "0/-2", "above_valence_band_eV": 0.86, "below_conduction_band_eV": 0.85}]}, "structure": {"cell": {"a": 5.934, "b": 6.011, "c": 11.674}, "sites": [["Mg", "4c", 0, 0.25, 0.1169], ["Sn", "4c", 0, 0.25, 0.6235], ["As", "4a", 0.7562, 0, 0.25], ["P", "4b", 0.25, 0.9916, 0]], "relaxed_in": "r²SCAN+rVV10", "starting_structure": "a calculated one from the Open Quantum Materials Database"}, "ground_state": {"method": "r²SCAN+rVV10", "program": "our DFT code", "energy_above_hull_meV_per_atom": 3, "magnetic_order": "none"}, "notes_on_the_results": {"notes": ["VASP then ran HSE06 on five of the defect's structures and on the perfect cell, with the atoms held. Those are the states that were stable in r²SCAN or might become so, and the hybrid hasn't tested any other charge. The valence-band top is the perfect cell's highest level, moved by r²SCAN's step from its k-point to the true top, and the gap of 1.7 eV is HSE06's by our DFT code. These values leave out spin–orbit coupling, which narrows the ground state's gap by 0.04 eV.", "As the Fermi level rises through the gap, the defect's charge goes from +2 to +1, then 0, then −2. (+2/+1) lies 0.46 eV above the valence-band top and 1.25 eV below the conduction-band bottom. (+1/0) lies 0.67 eV above the valence-band top and 1.05 eV below the conduction-band bottom. (0/−2) lies 0.86 eV above the valence-band top and 0.85 eV below the conduction-band bottom. It takes more than one electron at once (negative U), and there the charge −1 lies 0.12 eV higher.", "Counting from the valence-band top, the study from r²SCAN+rVV10's energies, in the same gap, has (+2/+1) at 0.41 eV; (+1/0) at 0.65 eV; (0/−2) at 0.83 eV.", "At a charge of −2, its 2 nearest P (at first 2.54 Å away) move about 0.2 Å inwards, and its 2 nearest As (at first 2.60 Å away) move about 0.35 Å inwards. At a charge of 0, one As atom nearby moves 2.4 Å, into the empty site, and then has 2 P at 2.42 to 2.45 Å and 1 As at 2.53 Å. At a charge of +1, with one unpaired electron and 34% of the atoms' spin on one Sn, one As atom nearby moves 2.5 Å, into the empty site, and then has 2 P at 2.41 to 2.45 Å and 1 As at 2.51 Å. At a charge of +2, one As atom nearby moves 2.5 Å, into the empty site, and then has 2 P at 2.43 Å and 1 As at 2.50 Å.", "At a charge of 0, +1 and +2 it has in effect become As on Mg's site beside a vacancy of As. No barrier to that change was calculated, so a plain vacancy may persist, with other levels. Only the nearest neighbours are listed, so longer bonds may be left out.", "The charge +1 is stable by only 0.11 eV, which is within this method's error, so it may not be stable at all."]}, "run_times": {"this_property": ["Our DFT code, r²SCAN single point, 2 runs (8 atoms): 4 s (48 k-points) and 14 s (200 k-points) on 4 vCPUs.", "Our DFT code, r²SCAN single point with band energies, 3 runs (8 atoms): from 5 s (5×5×5 k-mesh, bands at 4 k-points) to 22 s (48 k-points, bands at 76 k-points) on 4 vCPUs, summing to 41 s.", "Our DFT code, HSE06 single point with band energies (8 atoms, 75 k-points, bands at 3 k-points): 69 s on 16 vCPUs (AMD EPYC).", "Our DFT code, r²SCAN DFPT Γ-point phonons, permittivity and Born charges with their ground state (8 atoms, 135 k-points, 540-point k-mesh for the density and further k-points of its own for the field's response): 82 s on 16 vCPUs (AMD EPYC).", "pydefect, finite-size charge corrections, 40 runs: 2 to 4 s each on 4 vCPUs, summing to 87 s.", "Its runs, timed or not, include those on the perfect crystal, and the semilocal search for the defect's structures."]}}